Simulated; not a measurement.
{"formula": "C9H3BCl4F2N2", "space_group": "P-1", "property": "spin–orbit splittings at the band edges", "method": {"name": "r²SCAN with spin–orbit coupling", "program": "dft", "known_error": "In our tests on 11 semiconductors with no atom heavier than tellurium, r²SCAN's split-off energies were typically 5% under the measured ones (in Carrier and Wei, arXiv:cond-mat/0403409), while its gaps are usually too narrow, and its spin splittings have had only one test against measurement (Sakano et al., arXiv:1205.3005)."}, "notes": ["The bands, and so the gap, were made self-consistent with spin–orbit coupling, with no atom moved.", "The crystal has an inversion, which with time reversal keeps every level twofold, so no band's spins are split.", "Coordinates of k are in the reciprocal axes of the conventional cell."], "caution": "The crystal's structure or ground state is in some doubt; see the notes after the results.", "structure": {"cell": {"a": 7.558, "b": 8.135, "c": 11.067, "alpha": 68.74, "beta": 87.48, "gamma": 63.17}, "sites": [["C", "2i", 0.0251, 0.2131, 0.1805], ["C", "2i", 0.1105, 0.8437, 0.7508], ["C", "2i", 0.1121, 0.1809, 0.071], ["C", "2i", 0.1773, 0.8003, 0.6417], ["C", "2i", 0.1903, 0.6807, 0.4897], ["C", "2i", 0.2239, 0.3511, 0.1389], ["C", "2i", 0.238, 0.2671, 0.0453], ["C", "2i", 0.3124, 0.8431, 0.5607], ["C", "2i", 0.3189, 0.768, 0.4659], ["H", "2i", 0.0859, 0.1036, 0.0185], ["H", "2i", 0.1576, 0.6077, 0.436], ["H", "2i", 0.3918, 0.9197, 0.5712], ["B", "2i", 0.0456, 0.3756, 0.3434], ["N", "2i", 0.0969, 0.3177, 0.2209], ["N", "2i", 0.1055, 0.7006, 0.5958], ["Cl", "2i", 0.1941, 0.9744, 0.8006], ["Cl", "2i", 0.3414, 0.4807, 0.1479], ["Cl", "2i", 0.3862, 0.2726, 0.9254], ["Cl", "2i", 0.4582, 0.778, 0.3401], ["F", "2i", 0.04, 0.4198, 0.6947], ["F", "2i", 0.2184, 0.2832, 0.4317]], "relaxed_in": "r²SCAN+rVV10", "starting_structure": "a measured one from the Crystallography Open Database"}, "values": {"r²SCAN_gap_without_the_coupling_eV": 1.5, "r²SCAN_gap_with_the_coupling_eV": 1.5, "valence_top_at": "zone-boundary point k = (0.5, 0.5, 0.5)", "conduction_bottom_at": "near k = (−0.37, 0.21, 0.58)", "valence_spin_splitting_meV": 0, "valence_spin_splitting_coefficient_α_eV_Å": 0, "conduction_spin_splitting_meV": 0, "conduction_spin_splitting_coefficient_α_eV_Å": 0}, "ground_state": {"method": "r²SCAN+rVV10", "program": "dft", "energy_above_hull_meV_per_atom": 209, "magnetic_order": "none"}, "notes_on_the_results": {"notes": ["Without the coupling, neither edge is a threefold level that lies clear of the other bands, so no split-off energy is given.", "The remaining notes are on the crystal's structure and ground state.", "In our tests on crystals of molecules, so narrow a gap in r²SCAN+rVV10 was typically 25 to 40% narrower than HSE06's, which may itself be too narrow."]}, "run_times": {"this_property": ["r²SCAN single point, 2 runs (42 atoms): 4 s (18 k-points) and 12 s (80 k-points) on 16 vCPUs (AMD EPYC).", "r²SCAN single point with band energies, 2 runs (42 atoms, 18 k-points): 17 s (bands at 62 k-points) and 47 s (bands at 94 k-points) on 16 vCPUs.", "r²SCAN+SOC single point with band energies (42 atoms, 18 k-points, with a search for the band edges over many further k-points): 45 s on 16 vCPUs (Intel Xeon).", "Together these used 33 vCPU-minutes."]}}